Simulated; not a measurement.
{"property": "capture of carriers at a defect's level", "host": "4H-SiC", "formula": "SiC", "space_group": "P6_3mc", "defect": "an interstitial Ti", "symbol": "Ti_i", "level": "(+2/+1)", "series": ["Capture at the levels of Ti_i in 4H-SiC", "Capture at the (+2/+1) level of Ti_i in 4H-SiC, alone and with a neighbouring defect", "Capture at the (+2/+1) level of interstitials in 4H-SiC", "Capture at the (+2/+1) level of interstitial Ti, in several hosts"], "method": "Every value is calculated by DFT, and not measured, in our plane-wave PAW DFT code. Each is under its method's name: the screened hybrid HSE06; DD-r²SCAN, which is r²SCAN with a share of 1/ε∞ = 0.151 of unscreened exact exchange; the middle-range hybrid HISS; or plain r²SCAN, whose gap is too narrow. The cell has 160 sites, on r²SCAN's lattice, with a shifted 2×2×2 k-mesh and smooth cutoffs centred on 390 eV (HSE06, DD-r²SCAN, HISS and r²SCAN). Each charge's start came from a search of many sites, shapes and spins in r²SCAN and HSE06. HSE06 relaxed those starts. To find two states that a downhill path joins, one charge's structure is then given the other charge and relaxed. Each method relaxed both states at those spins, and followed each along the line through the minima, with closed shells kept unpolarised. Lower electronic states were searched for at both minima's structures, and not at the other points. The points take a looser SCF tolerance than the default, which moved a test's energy by under 0.2 meV. Where the carrier leaves its orbital on the defect, the difference of the two curves is extended as a straight line. Levels have Kumagai and Oba's correction (Phys. Rev. B 89, 195205), and count from that method's own band edges. The ions beyond the cell are added, as a second vibration that a point charge displaces, to the relaxation energies, Huang–Rhys factors, light, barriers and cross-sections. Cross-sections follow Alkauskas, Yan and Van de Walle (Phys. Rev. B 90, 075202), on each method's anharmonic curves. All take HSE06's electron–phonon coupling with the bands within 26 meV of the edge, uncorrected for the cell's charge, and a point charge's Sommerfeld factor at HSE06's harmonic mean mass. That analysis is by our own code. There is no spin–orbit coupling, dispersion term, vibrational entropy or narrowing of the gap by vibrations.", "lab_check": {"result": "This kind missed most of the marks that were set before it was compared with measurements. Only its levels passed. The figures are HSE06's, mostly for Si, Ge and GaN, and no gate oxide or silicon nitride was checked.", "levels": "Passed in HSE06 and DD-r²SCAN, and missed in the other two. 55 of 57 were found, and missed by 0.13 eV on average (10% of the gap), and by up to 0.67. DD-r²SCAN's missed by 0.13, HISS's by 0.18 and r²SCAN's by 0.28. Differences within a host missed by 0.14 eV, which is 90% of their mean size, though those over 0.2 eV had the right sign in 93% of pairs. The only three in oxides (Ga₂O₃ and ZnO) were all about 0.4 eV too shallow (34 to 71% of their depth). HSE06's gaps of GaN and AlN are 8% too narrow, and the other hybrids' 5 to 16% too wide. Oxides' gaps may be further off.", "relaxation_energies": "Missed. 20 were too large by 0.17 eV on average (53% of the measured mean), as an offset and not a factor, and the other hybrids' were larger still. In GaN about 0.07 eV of that comes from how the measured ones are defined. Changes within a host were good to 28%, and those over 0.1 eV had the right sign in 96% of pairs. Ten phonon energies were 37% too low, largely as they leave out the ions beyond the cell.", "light": "Missed. All 16 energies were too low, by 0.45 eV on average (17%; DD-r²SCAN's missed by 12% and HISS's by 11%) and by up to 1.3 in ZnO, though changes over 0.2 eV within a host all had the right sign. Ten widths in GaN were within 11% on average, but their order was unreliable.", "cross_sections": "Missed badly. 30 of 44 got a value. The 16 that release under three times their relaxation energy were off by a median factor of 10, and by up to 10⁵. The other 14 were off by a median factor of about 6,000, and by up to 10¹⁰ or more, nearly all too low, as were all 7 at attractive centres.", "barriers": "Missed. The cross-sections' own had a value for only 11, which missed by 0.02 eV on average, or as much as their size. Of the 16 classical barriers on the curves, 8 were under 0.1 eV, and the rest were 0.12 to 2.3 eV. So a high barrier or a small cross-section here doesn't show that the real capture is slow."}, "known_error": "A random sample, of 69 levels of 25 defects, was repeated in HSE06 in a cell about twice as large, at one k-point. In gaps over 2 eV the levels moved by 0.3% of the gap on average, the relaxation energies by 1.5% of their mean and the barriers by 5% of theirs. In narrower gaps those were 1.3%, 7% and 27%, the last mostly in a few cases. Cross-sections typically moved under twofold, but at worst by over 10⁵ (in Ge). By the later, fuller set of those repeats, about one in nine distances between the minima, and one in seven Huang–Rhys factors, moved by 10% or more. Searching 26 crossings in all coordinates changed their barriers by about 20% of their mean, and lowered 5 by over 0.1 eV. In a small cell, VASP's HSE06 repeated 172 sums of the two relaxation energies to 0.3% of their mean in the wider gaps, and to 0.5% in the narrower. In one more it ended in another electronic state, and was 55% higher. A barrier that rests on an extended curve is rough. Searching 47 defects again, with three times the random moves, found a state that was over 0.1 eV lower at 5 of their 154 stable charges (3%), all in oxides.", "definitions": "Q is the mass-weighted distance along the straight line from the higher charge's minimum (x = 0) to the lower's (x = 1). A charge's relaxation energy is its energy at the other's structure above its own minimum. Its phonon energy is from the cell's curvature along Q about that minimum, and its Huang–Rhys factor counts the phonons in its relaxation. A barrier on the curves is the least classical energy at which the two states meet, with the carrier at its band's edge. Tunnelling or a crossing off the line can make a real activation energy far lower, and a repulsive centre's field adds to it. Marcus's is (released − λ)²/4λ, for the mean relaxation energy λ, where the two are within twofold. A capture is inverted if it releases more than the final charge's relaxation energy. Light's energies are vertical ones, between the level and that band's edge. They're given where they lie in the gap and both charges keep the carrier on the defect, and don't show that it glows. A width is at half height, for a Gaussian. It takes one vibration along the line for all those in the cell, and so is narrower than they would give wherever soft and stiff ones both take part. A cross-section is for direct capture by many phonons alone, into one final structure, and is the coefficient over √(3kT/m), with the density-of-states mass. It leaves out capture through excited or hydrogen-like states, other vibrations, Auger capture and light, so a real one can be far larger. The carrier is taken to be in its band, though many oxides trap holes by themselves. A host's atom between the sites, with an empty site beside it, has sometimes just swung aside by about 1 Å, with its bonds whole. A small v is a vacancy.", "band_gap_eV": {"HSE06": 3.14, "DD-r²SCAN": 3.5, "HISS": 3.68, "r²SCAN": 2.61}, "level_above_valence_band_eV": {"HSE06": 1.91, "DD-r²SCAN": 2.04, "HISS": 2.29, "r²SCAN": 1.49}, "distance_between_the_minima_u½Å": {"HSE06": 0.74, "DD-r²SCAN": 0.77, "HISS": 0.72, "r²SCAN": 0.78}, "longest_move_of_an_atom_Å": {"HSE06": 0.05, "DD-r²SCAN": 0.06, "HISS": 0.05, "r²SCAN": 0.06}, "part_of_each_relaxation_energy_from_ions_beyond_the_cell_eV": 0.09, "states": [{"charge": 2, "net_spin_μB": 2, "structure_in_HSE06": "One Ti lies between the sites, with 6 C at 2.10 to 2.34 Å and 6 Si at 2.22 to 2.53 Å. Only an atom's twelve nearest neighbours are counted, and others may be as near as the last.", "relaxation_energy_eV": {"HSE06": 0.35, "DD-r²SCAN": 0.37, "HISS": 0.36, "r²SCAN": 0.35}, "phonon_energy_meV": {"HSE06": 62, "DD-r²SCAN": 62, "HISS": 66, "r²SCAN": 59}, "Huang_Rhys_factor": {"HSE06": 4.9, "DD-r²SCAN": 5.2, "HISS": 4.9, "r²SCAN": 5.1}}, {"charge": 1, "net_spin_μB": 3, "structure_in_HSE06": "One Ti lies between the sites, with 6 C at 2.12 to 2.34 Å and 6 Si at 2.22 to 2.48 Å. Only an atom's twelve nearest neighbours are counted, and others may be as near as the last.", "relaxation_energy_eV": {"HSE06": 0.32, "DD-r²SCAN": 0.34, "HISS": 0.34, "r²SCAN": 0.31}, "phonon_energy_meV": {"HSE06": 61, "DD-r²SCAN": 61, "HISS": 66, "r²SCAN": 58}, "Huang_Rhys_factor": {"HSE06": 4.6, "DD-r²SCAN": 4.9, "HISS": 4.6, "r²SCAN": 4.6}}], "electron_capture": {"reaction": "Ti_i(+2) + e⁻ → Ti_i(+1)", "centre": "attractive", "energy_released_eV": {"HSE06": 1.23, "DD-r²SCAN": 1.46, "HISS": 1.39, "r²SCAN": 1.12}, "barrier_rests_on_an_extended_curve_in": "DD-r²SCAN and r²SCAN", "Marcus's_barrier_eV": {"HSE06": 0.6, "DD-r²SCAN": 0.87, "HISS": 0.77, "r²SCAN": 0.47}, "emitted_light_eV": {"HSE06": 0.91, "DD-r²SCAN": 1.12, "HISS": 1.05, "r²SCAN": 0.8}, "its_width_at_0_K_eV": {"HSE06": 0.36, "DD-r²SCAN": 0.37, "HISS": 0.38, "r²SCAN": 0.35}, "absorbed_light_that_frees_the_carrier_eV": {"HSE06": 1.58, "DD-r²SCAN": 1.83, "HISS": 1.76, "r²SCAN": 1.46}, "doubts_on_the_cross_section": "In HSE06 the capture releases over three times its relaxation energy, where one vibration gives far too little, and other routes usually take over. With the coupling at Ti_i(+2) instead, HSE06 gives 1.4e-18 cm². An attractive centre often captures much faster through its hydrogen-like states.", "direct_multiphonon_cross_section_at_300_K_cm²": {"HSE06": 7.5e-20, "DD-r²SCAN": 2.7e-21, "HISS": 1.4e-20, "r²SCAN": 2.9e-19}, "its_range_among_the_hybrids_in_decades": 1.4, "in_HSE06": {"coupling_eV_per_u½Å": 0.0046, "coupling_taken_at": "Ti_i(+1)", "Sommerfeld_factor_at_300_K": 19.0, "coefficient_at_300_K_cm³_per_s": 1.5e-12, "cross_section_cm²": {"150 K": 1e-19, "450 K": 9.5e-20}, "its_activation_energy_near_300_K_eV": 0.0}}, "hole_capture": {"reaction": "Ti_i(+1) + h⁺ → Ti_i(+2)", "centre": "repulsive", "energy_released_eV": {"HSE06": 1.91, "DD-r²SCAN": 2.04, "HISS": 2.29, "r²SCAN": 1.49}, "barrier_rests_on_an_extended_curve_in": "r²SCAN", "Marcus's_barrier_eV": {"HSE06": 1.86, "DD-r²SCAN": 2.01, "HISS": "over 2.5", "r²SCAN": 1.02}, "emitted_light_eV": {"HSE06": 1.56, "DD-r²SCAN": 1.67, "HISS": 1.92, "r²SCAN": 1.14}, "its_width_at_0_K_eV": {"HSE06": 0.39, "DD-r²SCAN": 0.4, "HISS": 0.41, "r²SCAN": 0.39}, "absorbed_light_that_frees_the_carrier_eV": {"HSE06": 2.23, "DD-r²SCAN": 2.38, "HISS": 2.63, "r²SCAN": 1.8}, "doubts_on_the_cross_section": "In HSE06 the capture releases over three times its relaxation energy, where one vibration gives far too little, and other routes usually take over. The coupling along the line is very weak, as it is where symmetry forbids it, so other vibrations, or a band just past the edge, may carry the capture.", "direct_multiphonon_cross_section_at_300_K_cm²": {"HSE06": "under 1e-24", "DD-r²SCAN": "under 1e-24", "HISS": "under 1e-24", "r²SCAN": "under 1e-24"}, "in_HSE06": {"coupling_eV_per_u½Å": 0.0008, "coupling_taken_at": "Ti_i(+2)", "Sommerfeld_factor_at_300_K": 0.0028}}, "agreement_between_methods": {"the_level_lies": {"in the gap's upper half": "HSE06, DD-r²SCAN, HISS and r²SCAN"}, "the_lower_barrier_on_the_curves_is": {"the electron's": "HSE06, DD-r²SCAN, HISS and r²SCAN"}, "the_electron's_capture_is": {"inverted": "HSE06, DD-r²SCAN, HISS and r²SCAN"}, "the_hole's_capture_is": {"inverted": "HSE06, DD-r²SCAN, HISS and r²SCAN"}, "range_of_λ_among_the_hybrids_as_percent_of_its_mean": 6}, "atoms_in_HSE06": {"orbital_that_takes_the_carrier": "By Löwdin's projections at x = 0.5 and one k-point, which can make like atoms differ, it has 62% on Ti1 (mostly d), and 4% on the half of the atoms that is furthest from the defect.", "bonds_and_near_distances_that_change_most_Å_from_+2_to_+1": ["Si3–C1 2.049 → 1.984", "Si2–C2 2.048 → 1.983", "Si1–C3 2.048 → 1.984", "Si5–Ti1 2.524 → 2.472", "Si4–Ti1 2.524 → 2.472", "Si6–Ti1 2.530 → 2.478"], "columns": "atom | place at x = 0, in Å from the defect's middle | move to x = 1, in Å | moments at x = 0 and 1, in μB | Bader charges likewise", "nearest_atoms": ["Ti1 | 0.00 0.00 0.00 | 0.00 0.00 0.02 | 1.07 1.45 | 1.22 1.00", "C1 | -1.58 -0.91 1.03 | -0.04 -0.03 -0.02 | 0.08 0.12 | -2.73 -2.82", "C2 | 0.00 1.82 1.03 | 0.00 0.05 -0.02 | 0.08 0.12 | -2.73 -2.82", "C3 | 1.58 -0.91 1.03 | 0.04 -0.02 -0.02 | 0.08 0.12 | -2.73 -2.82", "Si1 | 1.72 -0.99 -1.01 | 0.01 0.00 0.04 | 0.06 0.10 | 2.70 2.71", "Si2 | 0.00 1.98 -1.01 | 0.00 0.01 0.04 | 0.06 0.10 | 2.70 2.71", "Si3 | -1.72 -0.99 -1.01 | -0.01 -0.01 0.04 | 0.06 0.10 | 2.70 2.71", "C4 | 0.00 -1.78 -1.51 | 0.00 0.00 0.01 | 0.03 0.04 | -2.76 -2.76", "C5 | -1.54 0.89 -1.51 | 0.00 0.00 0.01 | 0.03 0.04 | -2.76 -2.76", "C6 | 1.54 0.89 -1.51 | 0.00 0.00 0.01 | 0.03 0.03 | -2.76 -2.76", "Si4 | -1.62 0.94 1.70 | 0.03 -0.02 -0.02 | 0.04 0.09 | 2.81 2.77", "Si5 | 0.00 -1.87 1.70 | 0.00 0.03 -0.02 | 0.04 0.09 | 2.81 2.77", "Si6 | 1.62 0.94 1.70 | -0.03 -0.02 -0.02 | 0.04 0.09 | 2.81 2.77"]}, "curves_in_HSE06": {"columns": "x | Q in u½Å | the cell's energy in eV above its own minimum, of Ti_i(+2) | of Ti_i(+1). Brackets mark a point that the curve leaves out, as one charge's electrons are changing their state there or before it, and a dash one that wasn't obtained.", "points": ["-3.37 | -2.51 | 2.587 | –", "-2.44 | -1.81 | 1.389 | (2.279)", "-1.57 | -1.17 | 0.591 | 1.417", "-0.74 | -0.55 | 0.136 | 0.682", "0.00 | 0.00 | 0.000 | 0.233", "0.25 | 0.19 | 0.016 | 0.133", "0.50 | 0.37 | 0.063 | 0.060", "0.75 | 0.56 | 0.144 | 0.015", "1.00 | 0.74 | 0.257 | 0.000", "1.76 | 1.31 | 0.817 | 0.148", "2.53 | 1.88 | 1.716 | 0.614", "3.28 | 2.44 | 2.947 | 1.414", "4.04 | 3.01 | (4.452) | 2.615"]}, "host_crystal": {"primitive_cell_Å": ["3.0779 0.0000 0.0000", "-1.5390 2.6655 0.0000", "0.0000 0.0000 10.0772"], "supercell_matrix": [[0, 4, 0], [2, -1, -1], [-5, -2, 0]], "nearest_image_Å": 12.3, "means_over_directions_in_r²SCAN": {"optical_permittivity": 6.64, "static_permittivity": 10.0, "mean_longitudinal_optical_phonon_meV": 121}, "masses_of_one_band_and_valley_in_HSE06": {"electron": {"density_of_states": 0.35, "harmonic_mean": 0.34}, "hole": {"density_of_states": 1.6, "harmonic_mean": 0.68}}}, "run_times": ["HSE06 relaxation and search for lower electronic states in our DFT code, 3 runs (161 atoms): 25 to 33 s each on one H100.", "HSE06 in our DFT code: both charges' relaxations, the points of both curves, and the searches for lower electronic states (161 atoms): 232 s on one H100.", "HSE06 relaxation of the perfect supercell, and band edges in the primitive cell, in our DFT code (160 atoms): 12 s on one H200.", "HSE06 electron–phonon couplings with the band edges in our DFT code (161 atoms): 139 s on one H100.", "DD-r²SCAN in our DFT code: both charges' relaxations, the points of both curves, and the searches for lower electronic states (161 atoms): 272 s on one H100.", "DD-r²SCAN relaxation of the perfect supercell, and band edges in the primitive cell, in our DFT code (160 atoms): 15 s on one H100.", "HISS in our DFT code: both charges' relaxations, the points of both curves, and the searches for lower electronic states (161 atoms): 314 s on one H100.", "HISS relaxation of the perfect supercell, and band edges in the primitive cell, in our DFT code (160 atoms): 33 s on one H200.", "r²SCAN in our DFT code: both charges' relaxations, the points of both curves, and the searches for lower electronic states (161 atoms): 1,409 s on 32 vCPUs (Intel Xeon).", "r²SCAN relaxation of the perfect supercell, and band edges in the primitive cell, in our DFT code (160 atoms): 17 s on 32 vCPUs (AMD EPYC)."]}